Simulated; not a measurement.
{"formula": "K3ReH6", "space_group": "Fm-3m", "property": "band gap and magnetic moments under pressure", "method": {"name": "r²SCAN, from cells of slightly less and more volume with the shape and atoms relaxed, at 0 K", "program": "dft", "known_error": "In our tests of r²SCAN on nine mostly stiff crystals without moments, the gap's dE/d ln V was on average 1.0 eV from the measured one and its dE/dP 7 meV per GPa, though a soft crystal's error per GPa can be many times that, and those tests say nothing of a magnet's slopes."}, "notes": ["The remaining notes are on the crystal's structure and ground state.", "With spin–orbit coupling a gap in r²SCAN is usually too narrow, so it needn't be nearer the real one than the gap without.", "The magnetic orders were compared without spin–orbit coupling, which is strong on Re, and can change which is lowest.", "r²SCAN can choose the wrong magnetic order, or give one to a crystal that really has none."], "caution": "Some of these results are doubtful; see the notes after them.", "structure": {"cell": {"a": 8.545}, "sites": [["K", "4a", 0, 0, 0], ["K", "8c", 0.25, 0.25, 0.25], ["Re", "4b", 0.5, 0.5, 0.5], ["H", "24e", 0.2926, 0, 0]], "relaxed_in": "r²SCAN", "starting_structure": "a calculated one from the Materials Project"}, "values": {"gap_slope_with_pressure_meV_per_GPa": -10.8, "gap_slope_with_log_volume_eV": 0.29, "least_direct_gap_slope_with_log_volume_eV": 0.28, "log_moment_slope_with_log_volume": 0.07, "hydrostatic_bulk_modulus_GPa": 26.9}, "ground_state": {"method": "r²SCAN", "program": "dft", "energy_above_hull_meV_per_atom": 160, "band_gap_eV": 0.52, "band_gap_with_spin_orbit_eV": 0.1, "magnetic_order": "antiferromagnetic"}, "notes_on_the_results": {"notes": ["With 2% less and more volume (steps of 0.02 in ln V), and the shape and atoms relaxed, in the same magnetic order, the pressure changes by +0.56 and −0.51 GPa, which is a bulk modulus of 26.9 GPa.", "The r²SCAN gap changes by −6 meV when squeezed and by +6 meV when stretched, so dE/d ln V is 0.29 eV and dE/dP is −10.8 meV per GPa.", "The gap stays direct, so the least direct gap has nearly the same slope.", "The integral of the spin density's size, which is 0.23 μB per atom, changes by −0.15% when squeezed and by +0.14% when stretched, so d ln m/d ln V is 0.07.", "A small strain leads to a lower energy, so the structure may be unstable, and these results are for it with its symmetry kept.", "A slope of under 1 eV in the volume is within the method's error, so even its sign is unsure.", "Spin–orbit coupling more than halves the gap in r²SCAN, so these values, which leave it out, may be far off.", "The remaining notes are on the crystal's structure and ground state.", "In its magnetic order, a distortion strains the crystal by up to 0.5% and shifts atoms by up to 0.02 Å, which is averaged out in the structure that is given.", "Without a U, the gap in r²SCAN of a compound with moments on an open d shell can be several times too narrow."]}, "run_times": {"this_property": ["r²SCAN relaxation in a fixed cell, 5 runs (20 atoms, 108 k-points, spin-polarised): from 8 s (1 step) to 13 s (3 steps) on 16 vCPUs (AMD EPYC), summing to 51 s.", "r²SCAN single point with band energies, 3 runs (20 atoms, 108 k-points, bands at 16 k-points, spin-polarised): 7 to 10 s each on 16 vCPUs, summing to 26 s.", "Together these used 21 vCPU-minutes."]}}